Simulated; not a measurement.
{"formula": "Sc3Te", "space_group": "Pnma", "property": "Bader charges", "method": {"name": "r²SCAN, with Bader's analysis of the density", "program": "our DFT code", "known_error": "In our tests on over 100 crystals, our DFT code's and VASP's mean charges of an element differed by 0.01 e in the median, and by about 0.3 e at most, in perchlorates, where our DFT code's match a calculation with all the electrons."}, "notes": ["Sites are numbered by element in the order of the structure's list, and are given only where an element's atoms differ by 0.05 e or more.", "A Bader charge is not an oxidation state: in a salt it's usually smaller, and in an alloy it also counts how the atoms share the space.", "Our own script averages the atoms' charges, and gives any maximum of the density on a bond between two like atoms of a non-metal or metalloid to those atoms.", "Electrons between the atoms, as in an electride, count as an atom's unless the density has a maximum there.", "The values leave out spin–orbit coupling."], "caution": "The crystal's structure or ground state is in some doubt; see the notes after the results.", "values": {"mean_charges_e": {"Sc": 0.66, "Te": -1.98}, "charges_of_unlike_sites_e": {"Sc1": 0.82, "Sc2": 0.58}, "mean_basin_volumes_Å3": {"Sc": 20.0, "Te": 37.0}}, "structure": {"cell": {"a": 6.826, "b": 9.192, "c": 6.184}, "sites": [["Sc", "4c", 0.0169, 0.25, 0.1553], ["Sc", "8d", 0.1999, 0.0372, 0.6196], ["Te", "4c", 0.3775, 0.25, 0.9012]], "relaxed_in": "r²SCAN", "starting_structure": "a calculated one from the Alexandria database"}, "ground_state": {"method": "r²SCAN", "program": "our DFT code", "energy_above_hull_meV_per_atom": 50, "magnetic_order": "antiferromagnetic"}, "notes_on_the_results": {"notes": ["The remaining notes are on the crystal's structure and ground state.", "Another structure of this formula, one from Alexandria in space group Cmcm, lies 30 meV per atom below the crystal.", "DFT often gives a metal weak moments that the real one lacks, so this one's may not be real."]}, "run_times": {"this_property": ["Our DFT code, r²SCAN single point with Bader charges (16 atoms, 240 k-points, spin-polarised): 1.9 min on 16 vCPUs (AMD EPYC)."]}}